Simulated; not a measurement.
{"formula": "GeNb(PO4)3", "space_group": "R3c", "property": "second-order optical susceptibility", "method": {"name": "r²SCAN perturbation theory to third order, for the electrons at low frequency with the ions held", "program": "The DFT code, with our own scripts for the figures over directions", "known_error": "In our tests on 17 crystals with gaps over 1.5 eV in r²SCAN, a main entry was typically 15% from the one measured with infrared light and at worst 3 times it, in NaNO₂, and small entries were far rougher."}, "notes": ["The response has local fields but no excitons, and keeps r²SCAN's own gap, which is about 3.6 eV on its k-mesh, though a mesh can miss the band edges.", "d is half of χ⁽²⁾, in Voigt's notation with x along a and z along c. Symmetry, and Kleinman's at low frequency, gives the entries that aren't listed, and all change sign in the inverted crystal.", "A powder's d is Kurtz and Perry's root mean square over orientations, which ignores phase matching. The largest d is a size, without its sign.", "Miller's ratio is the powder's d over the cube of the mean linear susceptibility.", "The remaining notes are on the crystal's structure and ground state.", "In a wide-gap oxide of Ti, V, Nb, Ta, Mo or W, the gap in r²SCAN is typically 0 to 15% below the measured edge of absorption, by our tests."], "caution": "Some of these results are doubtful; see the notes after them.", "values": {"powder_d_pm_per_V": 2.06, "largest_d_with_pump_and_harmonic_polarised_alike_pm_per_V": 3.02, "light_polarised_for_that_d": "along c", "d_pm_per_V": {"d33": -3.02, "d22": 1.76, "d31": 1.54}, "refractive_indices_for_light_polarised": {"across c": 1.776, "along c": 1.737}, "miller_ratio_pm_per_V": 0.22}, "structure": {"cell": {"a": 8.474, "c": 21.699}, "sites": [["Ge", "6a", 0, 0, -0.0007], ["Nb", "6a", 0, 0, 0.2169], ["P", "18b", 0.0231, 0.2924, 0.104], ["O", "18b", 0.0166, 0.2045, 0.7625], ["O", "18b", 0.0523, 0.2049, 0.0472], ["O", "18b", 0.1606, 0.4732, 0.828], ["O", "18b", 0.193, 0.4747, 0.1131]], "relaxed_in": "r²SCAN", "starting_structure": "a calculated one from the Materials Project"}, "ground_state": {"method": "r²SCAN", "program": "dft", "energy_above_hull_meV_per_atom": 1, "magnetic_order": "none"}, "notes_on_the_results": {"notes": ["A vibration at Γ is imaginary, at 41i cm⁻¹, so in r²SCAN the crystal would distort, unless zero-point motion or heat holds it. The values are for the structure as it stands."]}, "run_times": {"this_property": ["r²SCAN DFPT Raman tensors and χ⁽²⁾ with their ground state (34 atoms, 2×2×2 k-mesh, further k-points of its own for the field's response): 1.8 min on 16 vCPUs (Intel Xeon)."]}}